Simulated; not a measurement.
{"formula": "Sr3SnAt2", "space_group": "Immm", "property": "spin–orbit splittings at the band edges", "method": {"name": "r²SCAN with spin–orbit coupling", "program": "dft", "known_error": "In our tests on 11 semiconductors with no atom heavier than tellurium, r²SCAN's split-off energies were typically 5% under the measured ones (in Carrier and Wei, arXiv:cond-mat/0403409), while its gaps are usually too narrow, and its spin splittings have had only one test against measurement (Sakano et al., arXiv:1205.3005)."}, "notes": ["The bands, and so the gap, were made self-consistent with spin–orbit coupling, with no atom moved.", "The crystal has an inversion, which with time reversal keeps every level twofold, so no band's spins are split.", "Coordinates of k are in the reciprocal axes of the conventional cell.", "The remaining notes are on the crystal's structure and ground state.", "Nearly all the compounds of At from which the hull is built are copies of like elements' compounds, so a missing competing phase is likelier than usual.", "Spin–orbit coupling, left out unless a result names it, is strong in At. In our r²SCAN tests it raised four astatides' formation energies by 0.2 eV per At atom, lowered KAtF₄'s by as much, and narrowed the astatides' gaps by up to 0.9 eV."], "caution": "The crystal's structure or ground state is in some doubt; see the notes after the results.", "structure": {"cell": {"a": 4.933, "b": 6.713, "c": 15.129}, "sites": [["Sr", "2a", 0, 0, 0], ["Sr", "4i", 0, 0, 0.3625], ["Sn", "2d", 0.5, 0, 0.5], ["At", "4j", 0.5, 0, 0.1814]], "relaxed_in": "r²SCAN+rVV10", "starting_structure": "a guess, made by putting other elements into another crystal's structure, with its cell estimated from like compounds, by learned potentials and a fit to DFT's volumes"}, "values": {"r²SCAN_gap_without_the_coupling_eV": 0.32, "r²SCAN_gap_with_the_coupling_eV": 0.28, "valence_top_at": "Γ", "conduction_bottom_at": "zone-boundary point k = (0, 0, 1)", "valence_spin_splitting_meV": 0, "valence_spin_splitting_coefficient_α_eV_Å": 0, "conduction_spin_splitting_meV": 0, "conduction_spin_splitting_coefficient_α_eV_Å": 0}, "ground_state": {"method": "r²SCAN+rVV10", "program": "dft", "energy_above_hull_meV_per_atom": 7, "magnetic_order": "none"}, "notes_on_the_results": {"notes": ["Without the coupling, neither edge is a threefold level that lies clear of the other bands, so no split-off energy is given.", "The remaining notes are on the crystal's structure and ground state.", "In r²SCAN+rVV10, a gap as narrow as this crystal's is often half the real one, or less."]}, "run_times": {"this_property": ["r²SCAN single point, 2 runs (6 atoms): 8 s (48 k-points) and 25 s (160 k-points) on 4 vCPUs (Intel Xeon).", "r²SCAN single point with band energies, 2 runs (6 atoms, 96 k-points): 16 s (bands at 9 k-points) and 48 s (bands at 108 k-points) on 4 vCPUs (Intel Xeon).", "r²SCAN+SOC single point with band energies (6 atoms, 64 k-points, with a search for the band edges over many further k-points): 2.1 min on 16 vCPUs (Intel Xeon).", "Together these used 40 vCPU-minutes."]}}